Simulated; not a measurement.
{"formula": "Fe7Zn", "space_group": "Fm-3m", "property": "relaxed structure and formation energy", "method": {"name": "r²SCAN", "program": "dft", "known_error": "On magnetic metals in our tests, it missed measured formation enthalpies by 0.08 eV per atom and volumes by 2% on average. Its competing phases and elements may have used any of our builds. Put on one zero, their energies agreed within 0.13 meV per atom in nine of ten, but about one magnetic run in fifty ended in another state."}, "notes": ["A learned potential took the relaxation's first steps, and DFT finished it. No distortion of lower symmetry was looked for, except any that an order of spins or orbitals brings, so the crystal may be unstable against one.", "The hull is built from a list of measured and predicted phases of these elements, in the same method. Most of those were relaxed by a learned potential and then loosely by DFT, which in a few left the potential's cell as it was.", "In our tests the cohesive energies of 22 transition metals missed by 0.4 eV per atom on average, and a compound carries its elements' errors in proportion.", "The states at the Fermi level are averaged over about 0.1 eV.", "A label such as Fe1 counts that element's sites, in the structure's order.", "The formation energy is relative to ferromagnetic bcc Fe and hcp Zn.", "r²SCAN puts the magnetic metals Cr, Fe and Co too low in energy beside many of their compounds, so one that has been made can seem unstable, most of all where that element is among its competing phases. In our tests, the formation energies of CoSb, Co₂P, Zr₂Co, HfCo₂, FeGe, FeSi and Cr₃Si lay about 0.1 to 0.2 eV per atom above measured ones, but those of Pt's alloys with Cr or Fe (CrPt₃, FePt, FePt₃ and Fe₃Pt) lay about as far below.", "r²SCAN can give a metal moments that are too large, or that the real one lacks, and can choose the wrong order."], "values": {"formation_energy_eV_per_atom": 0.059, "energy_above_hull_meV_per_atom": 65, "cohesive_energy_eV_per_atom": 4.21, "band_gap_eV": 0.0, "states_at_fermi_level_per_eV_per_atom": 0.54, "unenhanced_sommerfeld_coefficient_mJ_per_K2_per_mol_of_atoms": 1.28, "density_g_per_cm3": 7.79, "volume_Å3_per_atom": 12.15, "magnetic_order": "ferromagnetic", "kind_of_order_is_decided_in_this_method": true, "net_moment_μB_per_formula_unit": 19.18, "dimensions_of_bonding": 3, "is_polar": false, "nearest_neighbours_Å": {"Fe–Fe": 2.58, "Fe–Zn": 2.58}, "neighbours": {"Fe1": "12 Fe at 2.58 Å [cuboctahedron]", "Fe2": "10 Fe at 2.58 Å and 2 Zn at 2.58 Å [cuboctahedron]", "Zn": "12 Fe at 2.58 Å [cuboctahedron]"}, "lowest_mixture_of_other_formulas": [{"formula": "Fe", "share_of_atoms": 0.819}, {"formula": "Fe4Zn9", "space_group": "I-43m", "share_of_atoms": 0.181, "formation_energy_eV_per_atom": -0.031, "structure_is_from": "the Materials Project"}], "energy_above_that_mixture_meV_per_atom": 65}, "structure": {"cell": {"a": 7.299}, "sites": [["Fe", "4a", 0, 0, 0], ["Fe", "24d", 0, 0.25, 0.25], ["Zn", "4b", 0.5, 0.5, 0.5]], "relaxed_in": "r²SCAN", "before_relaxation": {"source": "a calculated one from the Alexandria database", "space_group": "Fm-3m", "cell": {"a": 7.296}, "sites": [["Fe", "4a", 0, 0, 0], ["Fe", "24d", 0, 0.25, 0.25], ["Zn", "4b", 0.5, 0.5, 0.5]]}}, "notes_on_the_results": {"notes": ["Another structure of this formula, one from Alexandria in space group I4/mmm, lies 47 meV per atom below the crystal. That structure has a formation energy of 0.013 eV per atom and 11.9 Å³ per atom, and is listed with 8 atoms in its primitive cell. On its own mesh of k-points, that structure's gap is zero in r²SCAN."]}, "run_times": {"relaxation_and_ground_state": ["The learned potential PET-OMat, first guess at the structure, which DFT may not use (8 atoms): 9 s on 4 vCPUs (AMD EPYC).", "r²SCAN single point, 10 runs: from 7 s (8 atoms, 7×7×7 k-mesh, light settings) to 41 s (16 atoms, 216 k-points, spin-polarised, light settings) on 4 vCPUs (Intel Xeon), summing to 3.1 min.", "r²SCAN single point, 4 runs (16 atoms, spin-polarised): from 13 s (256 k-points, light settings) to 24 s (490 k-points) on 16 vCPUs (Intel Xeon), summing to 67 s.", "r²SCAN relaxation (8 atoms, 432 k-points, spin-polarised, 6 steps): 23 s on 4 vCPUs (Intel Xeon).", "r²SCAN relaxation, 4 runs (spin-polarised): from 11 s (8 atoms, 7×7×7 k-mesh, 7 steps) to 46 s (16 atoms, 490 k-points, 6 steps) on 16 vCPUs (Intel Xeon), summing to 1.9 min.", "r²SCAN single point, 2 runs (8 atoms, 7×7×7 k-mesh, spin-polarised, light settings): 14 to 44 s each on 4 vCPUs (Intel Xeon).", "r²SCAN single point with band energies (8 atoms, 1,024 k-points, bands at 96 k-points, spin-polarised): 15 s on 16 vCPUs (Intel Xeon).", "Together these used 71 vCPU-minutes."]}}